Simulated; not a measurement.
{"film": "amorphous In–Ga–Zn oxide (In:Ga:Zn = 4:2:3)", "defect": "an oxygen vacancy", "method": "Plane-wave PAW DFT in VASP 6.6.1, with the potentials In_d, Ga_d_GW, Zn, O and H, at 450 eV, in a periodic amorphous cell of about 72 metal atoms, made self-consistent at the one k-point (¼, ¼, ¼). Each run begins with a rough one in PBEsol, which in a charged cell gives a BRMIX warning, as it starts from neutral atoms. Every run is a single point at a structure that r²SCAN relaxed in our DFT code, in a cell that a learned potential had quenched. A defect's structure is a minimum from a search about one site. It needn't be the lowest there, nor its charge the stable one. The cell has one defect for about 100 O, and a uniform background cancels any charge. Its O are matched to the perfect film's by the least movement, which also names any vacant site, and a distance from the defect is from the nearest of that site and its H. r²SCAN and LAK are meta-GGAs, and HSE06 is a screened hybrid. A shift is a core electron's binding energy, as XPS sees it, less its element's mean in the perfect cell. An initial-state shift has no hole, and is that of the depth of r²SCAN's 1s level, for the metals too. A shift with the hole comes from the cost in total energy of taking an electron from one atom's O 1s, In 3d, Ga 2p or Zn 2p shell and out of the cell, while the valence electrons relax, without spin, and the atoms and the other core electrons are held. That cost less the 1s level's depth is set against its mean over eight O, or two atoms of that metal, drawn at random from the perfect cell, and the difference is added to the initial-state shift. A defect's cell is aligned with the perfect one on the levels of the half of the atoms that lie furthest from the defect. The atoms described are any hydroxyl's O, the nearest metal to any H on metal and, where electrons are trapped, the nearby metal or pair of metals whose spheres gain most s electrons in r²SCAN. Beside an H, those must also match the metals that hold the electrons in our DFT code. If that leaves no O or no metal, the most changed one is added, which is that within 4 Å whose 1s level the defect moves most, up or down. In, Ga and Zn count as bonded to O within 2.65, 2.35 and 2.5 Å, and to H within 2.45, 2.2 and 2.25, and H to O within 1.3.", "film's_making": "The film is modelled by 6 cubic, periodic and stoichiometric cells of 168 atoms, with no surface and no hydrogen of their own. A learned potential cooled each from a melt, at 10 K/ps from 1,900 to 700 K, at no pressure. 2 more of this film's cells were dropped for beginning to crystallise. r²SCAN relaxed the cells to zero pressure, though a cube keeps a shear stress of about 1 GPa, and aged them: it put a vacancy (neutral, and +2) or a proton at each O, or a hydride beside each metal atom, relaxed, undid that and relaxed again, and kept any form that was over 0.04 eV lower with no O–O or metal–metal bond. A wider search can still find lower ones. A sputtered or ALD film isn't made so, and its structure may differ.", "known_errors": "An initial-state shift can have the wrong sign beside a defect: in our first 450 or so defects, r²SCAN's hole added 0.4 to 1.0 eV at a hydroxyl, and took 0.3 to 1.0 eV from a metal with trapped electrons, 0.2 ± 0.1 from a hydride's metal and 0.1 ± 0.2 from an O beside a vacancy. Beside a charged defect that was alone, with no free carriers, the shifts would be roughly 0.2 eV higher for each positive charge and lower for each negative one, which can be 100% of them, and that isn't added. The few drawn atoms leave the zero of the shifts with a hole unsure by about 0.04 eV, or 8% of a shift of 0.5 eV. In five defects' cells, a cutoff of 600 eV or four k-points moved r²SCAN's shifts by at most 0.01 eV, or 2% of their mean size. Between gases, such shifts were within about 5% of those of PySCF with all electrons, though each metal had only two or three gases. No larger cell was tried, and no second code has repeated a film.", "lab_check": "Against hydroxyls' measured O 1s shifts in eight crystalline hydroxides and oxyhydroxides, r²SCAN's were 14% (0.16 eV) off on average, mostly too small, which passes our bar of 25%. LAK's and HSE06's were 12% off. In amorphous InGaZnO₄, ZnGa₂O₄ and ZnAl₂O₄, seven separations of O 1s from a metal's line, less the same in that metal's own oxide, were 92% (0.23 eV) off in r²SCAN, which misses that bar, though the sources themselves scatter by 0.1 to 0.3 eV. The shifts of metal–metal bonds in GaSe and InSe had the right sign and were 33% too small, but are too few for a test. No shift at a vacancy or a hydride was checked.", "series": "XPS shifts: oxygen vacancies in amorphous In–Ga–Zn oxide (In:Ga:Zn = 4:2:3)", "cell": {"name": "cell 4, site 127", "atoms_with_no_defect": "In32 Ga16 Zn24 O96", "side_Å": 12.96, "film's_density_g/cm³": 6.04}, "charge": "+2", "metals_about_the_vacant_site_in_the_perfect_film": "In2Ga2", "atoms_within_4_Å_of_the_defect_or_described_below,_by_their_numbers_in_this_cell,_xyz_in_Å": "the vacant site: 0.00 0.00 0.00; O 117: -1.89 0.38 -1.10; Ga 42: 0.74 1.02 1.89; In 7: -2.13 -0.38 0.81; O 143: 0.46 2.30 0.56; O 87: -0.93 -2.11 0.99; Ga 32: 1.04 2.04 -1.13; O 129: -0.88 0.31 2.39; In 20: -0.09 -2.47 -0.80; O 156: 2.32 0.81 -1.30; O 89: 2.27 -0.01 1.65; O 73: 2.02 -1.99 -0.70; O 127: 0.06 -1.49 -2.71; In 4: 2.01 -0.70 -2.64; Zn 66: -1.87 -0.82 -2.74; O 81: -0.14 2.27 -2.55; Zn 69: -2.09 2.13 -1.85; Ga 46: 2.78 -1.93 1.08; O 141: -2.13 -2.60 -1.55; O 124: 1.65 -2.83 2.11", "atoms": [{"line": "O 1s of atom 143", "is": "the most changed O within 4 Å", "neighbours_(and_how_many_O_each_metal_has)": "Ga at 1.81 Å (4 O), Ga at 1.87 Å (4 O), Ga at 1.91 Å (4 O)", "from_the_defect_Å": 2.42, "in_the_perfect_film": "Ga at 1.84 Å (4 O), Ga at 1.86 Å (4 O), Ga at 1.94 Å (5 O)", "moved_from_there_Å": 0.31, "initial-state_shift_in_r²SCAN_eV": 1.12, "of_which_the_change_from_the_perfect_film_eV": 0.77, "shift_with_the_hole_eV": {"r²SCAN": 1.48, "LAK": 1.52, "HSE06": 1.54}}, {"line": "Ga 2p of atom 32", "is": "the most changed metal within 4 Å", "neighbours": "O at 1.78, 1.81, 1.86 and 1.91 Å; nearest metal Zn at 2.83 Å", "from_the_defect_Å": 2.56, "in_the_perfect_film": "O at 1.79, 1.85, 1.86 and 1.87 Å; nearest metal Ga at 2.79 Å", "moved_from_there_Å": 0.77, "initial-state_shift_in_r²SCAN_eV": 0.38, "of_which_the_change_from_the_perfect_film_eV": 0.38, "shift_with_the_hole_eV": {"r²SCAN": 0.4, "LAK": 0.39, "HSE06": 0.43}}], "other_atoms_within_4_Å": {"columns": "the atom (and its neighbours), its distance from the defect in Å, its initial-state shift in r²SCAN, and the change in that from the perfect film, in eV", "rows": ["O 117 (InZn2) 2.22 -0.23 0.36", "Ga 42 (4 O, was 5 O) 2.27 0.29 0.29", "In 7 (5 O, was 6 O) 2.31 -0.01 0.20", "O 87 (In2Zn) 2.51 -0.46 0.49", "O 129 (In2Ga) 2.56 0.54 0.40", "In 20 (5 O, was 6 O) 2.60 -0.11 0.21", "O 156 (InGaZn) 2.78 0.13 0.49", "O 89 (In2Ga2) 2.81 0.44 0.17", "O 73 (In2Ga2) 2.92 0.30 0.11", "O 127 (In3Zn) 3.09 0.01 0.22", "In 4 (6 O) 3.39 -0.07 0.24", "Zn 66 (5 O) 3.41 -0.52 0.01", "O 81 (InGaZn2) 3.42 0.95 0.06", "Zn 69 (4 O) 3.51 0.16 0.05", "Ga 46 (5 O) 3.55 -0.31 0.04", "O 141 (In2GaZn) 3.70 -0.32 0.10", "O 124 (InGa) 3.89 -1.31 -0.03"]}, "initial-state_shifts_in_r²SCAN_of_the_cell's_95_O": {"mean_change_from_the_perfect_film_of_the_11_within_4_Å_eV": 0.29, "greatest_eV": {"here": 1.12, "at_the_same_sites_in_the_perfect_film": 0.89}, "number_over_+0.8_eV": {"here": 3, "at_the_same_sites_in_the_perfect_film": 2}}, "rough_addition_to_the_shifts_beside_the_defect_if_it_were_alone,_with_no_background_or_free_carriers,_as_a_point_charge_in_the_film's_calculated_static_permittivity_eV": 0.4, "mean_seconds_for_one_hole_on_16_vCPUs,_with_the_last_two_starting_from_r²SCAN's_orbitals": {"the start in PBEsol": 223, "r²SCAN": 317, "LAK": 404, "HSE06": 2337}, "run_times": ["r²SCAN ground state, with core levels and field gradients, in VASP, 2 runs (167 to 168 atoms): 431 to 755 s each on 16 vCPUs (AMD EPYC, Intel Xeon).", "single points with a core hole in r²SCAN, then LAK, then HSE06, in VASP, 2 runs (167 atoms): 3,260 to 3,307 s each on 16 vCPUs (Intel Xeon).", "LAK ground state, with core levels and field gradients, in VASP (167 atoms): 1,000 s on 16 vCPUs (AMD EPYC).", "HSE06 ground state, with core levels and field gradients, in VASP (167 atoms): 3,931 s on 16 vCPUs (AMD EPYC)."]}